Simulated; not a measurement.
{"formula": "SrMn2Sb2", "space_group": "P-3m1", "property": "surface energy and band edges", "of": {"face": "(2 0 -2 1)", "terminations": ["Sr, with Mn at 0.09 Å beneath it as cut", "Mn, with Sb at 0.67 Å beneath it as cut"]}, "method": {"name": "r²SCAN+rVV10 on a slab", "program": "dft"}, "notes": ["The slab's two sides differ, so its energy and stress are their means, and any pair of numbers is in the order of the terminations.", "The slab is bare and stoichiometric. A learned potential (PET-OMat) chose its cut.", "The values leave out spin–orbit coupling.", "The remaining notes are on the crystal's structure and ground state.", "Without a U, the gap in r²SCAN+rVV10 of a compound with moments on an open d shell can be several times too narrow.", "With spin–orbit coupling a gap in r²SCAN+rVV10 is usually too narrow, so it needn't be nearer the real one than the gap without.", "r²SCAN+rVV10 can choose the wrong magnetic order, or give one to a crystal that really has none."], "caution": "Some of these results are doubtful; see the notes after them.", "values": {"mean_surface_energy_J_per_m2": null, "ionisation_energy_eV": null, "electron_affinity_eV": null}, "structure": {"cell": {"a": 4.563, "c": 7.708}, "sites": [["Sr", "1a", 0, 0, 0], ["Mn", "2d", "1/3", "2/3", 0.3828], ["Sb", "2d", "1/3", "2/3", 0.7342]], "relaxed_in": "r²SCAN+rVV10", "starting_structure": "a calculated one from the Materials Project", "slab": {"atoms": 45, "thickness_A": 17.2, "surface_cell": {"a": 4.56, "b": 16.08, "gamma": 81.8}}}, "ground_state": {"method": "r²SCAN+rVV10", "program": "dft", "energy_above_hull_meV_per_atom": 0, "magnetic_order": "antiferromagnetic"}, "notes_on_the_results": {"notes": ["As cut, the slab has an electric field inside, from a polar cut or from charge that passes between its sides, and it wasn't relaxed. Another termination of this face needn't have one. Such a field tilts a slab's levels, and makes its energy depend on its thickness. So its figures are unreliable, and none is given as a value.", "The cut breaks 6.9 Sr–Sb (3.34 Å) and 5.5 Mn–Sb (2.78 Å) bonds per nm², besides 2.8 Mn–Mn (3.19 Å) contacts, for the two new faces together."], "on_the_method": {"known_error": "None applies, since it gives no value."}}, "run_times": {"this_property": ["The learned potential PET-OMat, first guess at the structure, which DFT may not use (5 atoms): 11 s on 4 vCPUs (AMD EPYC).", "The learned potential PET-OMat, screening and relaxations of candidate slabs, 3 runs (at most 96 atoms): from 61 s (1 face) to 2.7 min (12 faces) on 16 vCPUs (AMD EPYC), summing to 5.2 min.", "r²SCAN+rVV10 relaxation in a fixed cell, 7 runs (spin-polarised, cell with vacuum): from 49 s (30 atoms, 15 k-points, 2 steps) to 14 min (90 atoms, 6 k-points, 10 steps) on 16 vCPUs (AMD EPYC), summing to 34 min.", "r²SCAN+rVV10 single point, 14 runs (spin-polarised): from 17 s (20 atoms, 8 k-points, cell with vacuum) to 6.7 min (45 atoms, 48 k-points, cell with vacuum) on 16 vCPUs, summing to 26 min.", "r²SCAN+rVV10 single point, 2 runs (5 atoms, spin-polarised): 36 s (252 k-points) and 40 s (280 k-points) on 4 vCPUs (AMD EPYC).", "r²SCAN+rVV10 single point with band energies, 3 runs (spin-polarised, cell with vacuum): from 2.5 min (30 atoms, 28 k-points, bands at 26 k-points) to 14 min (90 atoms, 8 k-points, bands at 14 k-points) on 16 vCPUs (AMD EPYC), summing to 19 min.", "r²SCAN+rVV10 single point with band energies, 2 runs (5 atoms, bands at 1 k-point, spin-polarised): 8 s (75 k-points) and 11 s (196 k-points) on 4 vCPUs (AMD EPYC).", "HSE06 single point with band energies (5 atoms, 75 k-points, bands at 4 k-points, spin-polarised): 28 s on 16 vCPUs (AMD EPYC).", "HSE06 single point (5 atoms, 75 k-points, spin-polarised): 39 s on 16 vCPUs (AMD EPYC).", "HSE06 single point, 3 runs (spin-polarised, cell with vacuum): from 1.9 min (20 atoms, 8 k-points) to 4.8 min (60 atoms, 2 k-points) on 16 vCPUs (AMD EPYC), summing to 8.6 min.", "Together these used 25 vCPU-hours.", "These runs were for 4 cuts of its faces together."]}}